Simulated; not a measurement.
{"formula": "ScPSe3S", "space_group": "P-1", "property": "point defect", "of": {"defect": "Se on S's site"}, "method": {"name": "r²SCAN+rVV10 supercell at one k-point, searched from several starting structures in PBEsol, corrected for its size, and set against HSE06's band edges", "program": "VASP 6.6.1, with our DFT code for the band edges and the permittivity, and pydefect 0.10.1 for the correction"}, "notes": ["Charges from +2 to −2 were calculated, in a supercell of 48 atoms whose images lie 10.5 Å apart. There, at one mean-value k-point, away from Γ, VASP relaxed 14 defect structures with PBEsol, and then, with r²SCAN+rVV10, the best at each charge that the defect held. A relaxation stops, often at its first step in the second functional, once it is predicted to gain under 4 meV more in the first or 8 meV in the second, and that gain is counted. One that runs out of steps may have up to 50 meV left. The size correction (after Kumagai and Oba) uses a static permittivity of 5.7 to 13.4 by axis.", "An electron that might trap itself beside it wasn't sought. Only the nearest neighbours are listed, so longer bonds may be left out.", "The remaining notes are on the crystal's structure and ground state.", "The gap in r²SCAN+rVV10 is typically 20 to 30% too narrow, by our tests."], "caution": "Some of these results are doubtful; see the notes after them.", "structure": {"cell": {"a": 6.499, "b": 6.728, "c": 6.955, "alpha": 84.63, "beta": 89.45, "gamma": 78.54}, "sites": [["Sc", "2i", 0.2114, 0.1869, 0.0653], ["P", "2i", 0.3133, 0.7764, 0.8094], ["Se", "2i", 0.0642, 0.0531, 0.7401], ["Se", "2i", 0.119, 0.5439, 0.787], ["Se", "2i", 0.4127, 0.2636, 0.374], ["S", "2i", 0.4138, 0.7886, 0.0874]], "relaxed_in": "r²SCAN+rVV10", "starting_structure": "a calculated one from the Open Quantum Materials Database"}, "values": {"stable_charges": null, "transition_levels": null, "formation_energy_with_fermi_level_at_valence_band_top_eV": null, "formation_energy_with_fermi_level_in_mid_gap_eV": null}, "ground_state": {"method": "r²SCAN+rVV10", "program": "our DFT code", "energy_above_hull_meV_per_atom": 5, "magnetic_order": "none"}, "notes_on_the_results": {"notes": ["The band edges are HSE06's, by our DFT code, 2.0 eV apart. Aligned by the mean electrostatic potential, HSE06's valence-band top lies 0.27 eV below r²SCAN+rVV10's, and its conduction-band bottom 0.31 eV above r²SCAN+rVV10's, whose gap is 1.42 eV with the supercell's settings. Unless it is said below, a deep level stays put while those edges move, so its depth changes by that edge's shift.", "The defect's levels aren't settled, since at a charge of +2 the whole cell rearranged. Started from the same rearrangement, the perfect supercell gains nothing that matters in PBEsol, so the rearrangement is the defect's own, and reaches too far for this cell.", "The study goes on without counting those runs of the defect, so none of the numbers below is settled. That leaves no calculated state at a charge of +2, though one there may be stable. It may lie far lower, so any formation energy below may be far too high, and any charge beyond those that were calculated is a guess. As the Fermi level rises through the gap, the defect's charge goes from +1 to 0. (+1/0) lies 0.25 eV above the valence-band top and 1.76 eV below the conduction-band bottom: its hole traps itself on a pair of Se that were 3.73 Å apart. That comes from the closed shell's own orbital, counted from the band edge, which avoids the self-interaction that spreads such a carrier. This level moves with that edge, so HSE06's shift is no part of its depth. This study doesn't try the perfect crystal, which may trap a hole as deeply by itself.", "At a charge of 0, it has 1 P at 2.22 Å and 2 Sc at 2.80 to 2.84 Å, where S had 1 P at 2.06 Å and 2 Sc at 2.68 to 2.73 Å. At a charge of +1 the defect has the trapped hole. It is shared by two Se, which close from 3.73 to 3.19 Å and hold 34% and 30% of its orbital.", "Formation energy, not settled: 0.00 eV with the Fermi level in mid-gap (−0.25 eV at the valence-band top and 0.00 eV at the conduction-band bottom), under the conditions of growth that favour the defect most, with chemical potentials, counted from the elements at 0 K, of −0.01 eV for Se and −0.37 eV for S, in equilibrium with solid ScPSe₄ (structure by analogy), solid P₂Se₇ (structure by analogy), solid P₂Se₃ (structure by analogy) and solid Sc₂S₃ from the Materials Project. Where the energy is below zero, the defect would form until it had moved the Fermi level. These energies put the crystal 5 meV per atom above its competing phases of other formulas, which is within the functional's error, so it is taken as level with them, which narrows the chemical potentials' range or fixes them.", "At a charge of +1 the defect can capture an electron from the conduction-band bottom, which frees 1.76 eV. Its luminescence isn't settled, since its levels aren't, so these numbers are only for information. The atoms then move, by 5.3 amu^½ Å in mass-weighted distance, and give 0.46 eV to phonons, so the emission peaks at 1.29 eV. Of that relaxation, 0.08 eV is the correction for the cell's size, mostly for the ions' polarisation beyond it. The motion and its forces are only those within the cell. By the forces that set off that motion, the phonons' mean energy is 32 meV, and so the Huang–Rhys factor is 15. That makes the band 0.28 eV wide at half its height in the cold, and 0.39 eV at 300 K. The two states' parabolas cross 0.91 eV up, which is the classical barrier to capture without light. Any error in HSE06's gap passes into these energies.", "At a charge of +2 at least one starting structure didn't settle, or rearranged the whole cell, and is left out.", "These further numbers aren't settled. A state at a charge of +2 isn't counted, since the whole cell rearranged. If it is counted, then by r²SCAN+rVV10's own states, at +2 and 0, without the trapped one, the uncounted state at a charge of +2 misses being stable by 0.09 eV."], "on_the_method": {"known_error": "This sort of defect wasn't checked systematically, but donors' levels deeper than 0.1 eV were 0.4 eV from measured ones on average, and anion vacancies' 0.6 eV; formation energies were 0.5 eV off for Schottky and Frenkel pairs, nearly all in halides, and a like calculation of neutral oxygen vacancies was 0.8 eV off."}}, "run_times": {"this_property": ["Our DFT code, r²SCAN single point (12 atoms, 36 k-points): 13 s on 4 vCPUs (AMD EPYC).", "Our DFT code, r²SCAN single point (12 atoms, 144 k-points): 13 s on 16 vCPUs (AMD EPYC).", "Our DFT code, r²SCAN single point with band energies (12 atoms, 36 k-points, bands at 101 k-points): 11 s on 16 vCPUs (AMD EPYC).", "Our DFT code, r²SCAN single point with band energies (12 atoms, 36 k-points, bands at 22 k-points): 18 s on 4 vCPUs (AMD EPYC).", "Our DFT code, HSE06 single point with band energies (12 atoms, 60 k-points, bands at 2 k-points): 2.8 min on 32 vCPUs (Intel Xeon).", "Our DFT code, r²SCAN single point with band energies (12 atoms, 72 k-points, bands at 4 k-points): 15 s on 4 vCPUs (AMD EPYC).", "Our DFT code, r²SCAN DFPT Γ-point phonons, permittivity and Born charges with their ground state (12 atoms, 60 k-points, further k-points of its own for the field's response): 69 s on 16 vCPUs (AMD EPYC).", "pydefect, finite-size charge corrections, 18 runs: 2 to 5 s each on 4 vCPUs (AMD EPYC), summing to 49 s.", "Its runs, timed or not, include those on the perfect crystal, and any on an element, but not those behind its hull of competing phases."]}}